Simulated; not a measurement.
{"formula": "FrV2SbO8", "space_group": "P-3", "property": "spin–orbit splittings at the band edges", "method": {"name": "r²SCAN with spin–orbit coupling", "program": "dft", "known_error": "In our tests on 11 semiconductors with no atom heavier than tellurium, r²SCAN's split-off energies were typically 5% under the measured ones (in Carrier and Wei, arXiv:cond-mat/0403409), while its gaps are usually too narrow, and its spin splittings have had only one test against measurement (Sakano et al., arXiv:1205.3005)."}, "notes": ["The bands, and so the gap, were made self-consistent with spin–orbit coupling, with no atom moved.", "The crystal has an inversion, which with time reversal keeps every level twofold, so no band's spins are split.", "Coordinates of k are in the reciprocal axes of the conventional cell.", "The remaining notes are on the crystal's structure and ground state.", "Nearly all the compounds of Fr from which the hull is built are copies of like elements' compounds, so a missing competing phase is likelier than usual.", "In our tests on thirteen oxides of pentavalent V, the gap in r²SCAN was from 13% narrower than the measured one to 30% wider, and more often wider."], "values": {"r²SCAN_gap_without_the_coupling_eV": 3.29, "r²SCAN_gap_with_the_coupling_eV": 3.27, "valence_top_at": "A", "conduction_bottom_at": "near k = (0.67, −0.33, 0.34)", "valence_spin_splitting_meV": 0, "valence_spin_splitting_coefficient_α_eV_Å": 0, "conduction_spin_splitting_meV": 0, "conduction_spin_splitting_coefficient_α_eV_Å": 0}, "structure": {"cell": {"a": 5.362, "c": 8.655}, "sites": [["Fr", "1a", 0, 0, 0], ["V", "2d", "1/3", "2/3", 0.306], ["Sb", "1b", 0, 0, 0.5], ["O", "2d", "1/3", "2/3", 0.1195], ["O", "6g", 0.069, 0.3242, 0.3658]], "relaxed_in": "r²SCAN", "starting_structure": "a guess, made by putting other elements into another crystal's structure, with its cell estimated from like compounds, by learned potentials and a fit to DFT's volumes"}, "ground_state": {"method": "r²SCAN", "program": "dft", "energy_above_hull_meV_per_atom": 0, "magnetic_order": "none"}, "notes_on_the_results": {"notes": ["Without the coupling, neither edge is a threefold level that lies clear of the other bands, so no split-off energy is given."]}, "run_times": {"this_property": ["r²SCAN+SOC single point with band energies (12 atoms, 48 k-points, with a search for the band edges over many further k-points): 4.5 min on 16 vCPUs (Intel Xeon)."]}}